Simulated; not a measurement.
{"formula": "Cs3BiSe3", "space_group": "P2_13", "property": "electric field gradients and quadrupole couplings", "method": {"name": "r²SCAN+rVV10", "program": "dft", "known_error": "In our tests on 74 crystals, 83 quadrupole couplings of various elements lay typically 10% from the measured ones, and within 25% four times in five, though small ones can be far off."}, "notes": ["The gradients are for atoms at rest. Vzz is the tensor's principal value of largest size. A coupling is the size of eQVzz/h, for the isotope's tabulated quadrupole moment Q (Stone, IAEA, INDC(NDS)-0833, 2021, and for Bi arXiv:2503.19488). A site's number counts its element's sites in the structure's order. The gradients are calculated with harder PAW data than usual, which can change the gradients at elements other than Bi by about a tenth.", "Spin–orbit coupling is left out, which can move the gradients at and beside Bi. In our tests it moved some heavy elements' by next to nothing, and Bi's in Bi₂Se₃ by over half.", "The remaining notes are on the crystal's structure and ground state.", "Without spin–orbit coupling, the gap in r²SCAN+rVV10 of a compound of Pb, Bi or Po can be far wider than the real one, as it is in PbTe and Bi₂Te₃.", "With spin–orbit coupling a gap in r²SCAN+rVV10 is usually too narrow, so it needn't be nearer the real one than the gap without."], "caution": "The crystal's structure or ground state is in some doubt; see the notes after the results.", "structure": {"cell": {"a": 10.538}, "sites": [["Cs", "4a", 0.0674, 0.0674, 0.0674], ["Cs", "4a", 0.3126, 0.3126, 0.3126], ["Cs", "4a", 0.8239, 0.8239, 0.8239], ["Bi", "4a", 0.5322, 0.5322, 0.5322], ["Se", "12b", 0.0028, 0.2077, 0.3915]], "relaxed_in": "r²SCAN+rVV10", "starting_structure": "a calculated one from the Materials Project"}, "values": {"sites": {"Cs1": {"Vzz_1e21_V_per_m2": -1.75, "asymmetry": 0.0, "isotope": "133Cs", "quadrupole_coupling_size_MHz": 0.145, "highest_NQR_line_MHz": 0.031}, "Cs2": {"Vzz_1e21_V_per_m2": -5.98, "asymmetry": 0.0, "isotope": "133Cs", "quadrupole_coupling_size_MHz": 0.496, "highest_NQR_line_MHz": 0.106}, "Cs3": {"Vzz_1e21_V_per_m2": 2.2, "asymmetry": 0.0, "isotope": "133Cs", "quadrupole_coupling_size_MHz": 0.183, "highest_NQR_line_MHz": 0.039}, "Bi": {"Vzz_1e21_V_per_m2": -32.6, "asymmetry": 0.0, "Vzz_axis": "along ⟨111⟩", "isotope": "209Bi", "quadrupole_coupling_size_MHz": 332, "highest_NQR_line_MHz": 55.4}, "Se": {"Vzz_1e21_V_per_m2": 32.9, "asymmetry": 0.13}}}, "ground_state": {"method": "r²SCAN+rVV10", "program": "dft", "energy_above_hull_meV_per_atom": 0, "magnetic_order": "none"}, "notes_on_the_results": {"notes": ["Among the atoms of Bi, Vzz lies along 4 different directions.", "By Löwdin's projections, Bi's p orbital along the axis of Vzz holds 0.97 electrons, and the two across it 0.78 each on average. These counts move charge from anions to cations, so they compare only between sites with like neighbours, and to about 0.03 electron. In our tests an imbalance of under 0.2 electron followed the gradient poorly.", "The remaining notes are on the crystal's structure and ground state.", "The ground state's band edges weren't searched for again with spin–orbit coupling, so its gap with that may be too wide."]}, "run_times": {"this_property": ["r²SCAN+rVV10 single point with electric field gradients (28 atoms, 32 k-points, 800 eV cutoff): 86 s on 16 vCPUs (AMD EPYC).", "r²SCAN+rVV10 single point (28 atoms, 32 k-points): 26 s on 16 vCPUs (AMD EPYC).", "Together these used 30 vCPU-minutes."]}}